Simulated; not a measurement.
{"formula": "YSc2In", "space_group": "P4/mmm", "property": "electric field gradients and quadrupole couplings", "method": {"name": "r²SCAN", "program": "dft", "known_error": "In our tests on 74 crystals, none a known magnet or with a U, 83 quadrupole couplings lay typically 10% from the measured ones, but small ones can be far off, and in four salts with nearly degenerate d orbitals Fe's Mössbauer splittings were mostly 1.6 to 3 times too large."}, "notes": ["The gradients are for atoms at rest. Vzz is the tensor's principal value of largest size. A coupling is the size of eQVzz/h, for the isotope's tabulated quadrupole moment Q (Stone, IAEA, INDC(NDS)-0833, 2021).", "Spin–orbit coupling is left out, which can move the gradients at and beside In. In our tests it moved some heavy elements' by next to nothing, and Bi's in Bi₂Se₃ by over half.", "The gradients are those of the magnetic state, whose order, uneven filling of the orbitals or slight distortion can give a site a gradient or an asymmetry that the structure's symmetry forbids. Where it makes a site's atoms differ, the largest is given. An NQR line leaves out the hyperfine field of that order, which would split it.", "The remaining notes are on the crystal's structure and ground state.", "r²SCAN can give a metal moments that are too large, or that the real one lacks, and can choose the wrong order."], "caution": "Some of these results are doubtful; see the notes after them.", "structure": {"cell": {"a": 4.639, "c": 4.68}, "sites": [["Y", "1a", 0, 0, 0], ["Sc", "2e", 0, 0.5, 0.5], ["In", "1c", 0.5, 0.5, 0]], "relaxed_in": "r²SCAN", "starting_structure": "a calculated one from the Alexandria database"}, "values": {"sites": {"Y": {"Vzz_1e21_V_per_m2": 0.66, "asymmetry": 0.0}, "Sc": {"Vzz_1e21_V_per_m2": -1.52, "asymmetry": 0.36, "isotope": "45Sc", "quadrupole_coupling_size_MHz": 8.08, "highest_NQR_line_MHz": 1.71}, "In": {"Vzz_1e21_V_per_m2": 2.21, "asymmetry": 0.0, "Vzz_axis": "along c", "isotope": "115In", "quadrupole_coupling_size_MHz": 41.3, "highest_NQR_line_MHz": 6.88}}}, "ground_state": {"method": "r²SCAN", "program": "dft", "energy_above_hull_meV_per_atom": 42, "magnetic_order": "ferromagnetic"}, "notes_on_the_results": {"notes": ["By Löwdin's projections, In's p orbital along the axis of Vzz holds 0.98 electrons, and the two across it 0.97 each on average. These counts move charge from anions to cations, so they compare only between sites with like neighbours, and to about 0.03 electron. In our tests an imbalance of under 0.2 electron followed the gradient poorly.", "At Y and Sc, a coarser mesh of k-points may change the gradient by up to a quarter, or by 0.04 × 10²¹ V/m² where it is small."]}, "run_times": {"this_property": ["r²SCAN single point with electric field gradients, 2 runs (4 atoms, spin-polarised): 38 s (3,920 k-points) and 72 s (9,826 k-points) on 16 vCPUs (AMD EPYC).", "r²SCAN single point (4 atoms, 2,000 k-points, spin-polarised): 73 s on 4 vCPUs (AMD EPYC).", "Together these used 34 vCPU-minutes."]}}